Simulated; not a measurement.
{"formula": "Cs3Ag2CoCl9", "space_group": "P-3m1", "property": "band gap", "method": {"name": "HSE06, without phonons or spin–orbit coupling", "program": "dft", "known_error": "In our tests HSE06 left no gap in two magnets that are measured to have one of about 1 eV or more."}, "notes": ["The calculation keeps the crystal's symmetry, so it could miss a gap that needs orbitals or charges to order, or atoms to pair.", "The remaining notes are on the crystal's structure and ground state.", "r²SCAN+U+rVV10 can choose the wrong magnetic order, or give one to a crystal that really has none."], "caution": "The crystal's structure or ground state is in some doubt; see the notes after the results.", "structure": {"cell": {"a": 7.156, "c": 8.766}, "sites": [["Cs", "1a", 0, 0, 0], ["Cs", "2d", "1/3", "2/3", 0.3352], ["Ag", "2d", "1/3", "2/3", 0.8307], ["Co", "1b", 0, 0, 0.5], ["Cl", "3e", 0.5, 0, 0], ["Cl", "6i", 0.161, 0.839, 0.6602]], "relaxed_in": "r²SCAN+U+rVV10 (U = 2.3 eV on Co)", "starting_structure": "a calculated one from the Alexandria database"}, "values": {"band_gap_eV": 0.0, "sizes_of_the_largest_moments_within_atomic_spheres_μB": {"Co": 2.61}}, "ground_state": {"method": "r²SCAN+U+rVV10", "program": "dft", "energy_above_hull_meV_per_atom": 28, "band_gap_eV": 0.0, "magnetic_order": "antiferromagnetic"}, "notes_on_the_results": {"notes": ["The remaining notes are on the crystal's structure and ground state.", "The ground state's Fermi level lies about 0.4 eV below a gap of about 2.0 eV, with 4 holes between them for every 30 atoms.", "The crystal comes out as a metal with its U, which suits insulators: a U favours moments, and an order of charges or orbitals that would open a gap can be missed."]}, "run_times": {"this_property": ["HSE06 single point with band energies, 2 runs (30 atoms, 9 k-points, bands at 7 k-points, spin-polarised): 88 s to 2.0 min each on 32 vCPUs (Intel Xeon).", "PBEsol+U single point, 2 runs (30 atoms, 4 k-points, spin-polarised): 24 to 31 s each on 4 vCPUs (Intel Xeon).", "PBEsol+U search for the lowest filling of the orbitals (30 atoms, 4 k-points, spin-polarised, light settings): 12 min on 4 vCPUs (Intel Xeon).", "Together these used 2.7 vCPU-hours."]}}